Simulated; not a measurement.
{"formula": "MgGeO3", "space_group": "R-3", "property": "barrier to an ion's migration", "of": {"ion": "Mg", "charge": 2, "mechanism": "interstitial", "path": "the easiest"}, "method": {"name": "HSE06 in a supercell, on paths from nudged elastic bands in the learned potential PET-MAD", "program": "The DFT code, with UPET 0.3.1 and ASE 3.30 for the paths", "known_error": "In our tests on 21 barriers of charged defects in insulators, nearly all of them vacancies, HSE06 missed the measured one by 0.16 eV on average and was too low in 17, where r²SCAN missed by 0.13 eV."}, "notes": ["The barrier is the least energy, above the lowest form of one isolated interstitial, at which the hops that were found join into an endless path. The energy to make the interstitial, its binding to other defects, and zero-point motion are left out.", "The supercell has 80 atoms and repeats every 9.9 Å, with the crystal's lattice held. The interstitial is made by adding Mg²⁺, against a uniform background charge, so no polaron goes with it. The lattice is r²SCAN's, and HSE06's own could give another barrier. The potential has no notion of charge, so its own energies may be those of another charge.", "The potential's own figures and the hops' lengths come from structures that the learned potential PET-MAD relaxed and DFT didn't. The potential was trained on r²SCAN, and has no notion of charge.", "HSE06 samples the supercell's whole zone with one special k-point.", "The search follows a limited number of forms and hops, and can miss a lower path.", "Fixed settings of the search for hops, unless a run says otherwise: BFGS relaxes the defect's forms to 0.015 eV/Å or for 150 steps, whichever comes first. Each hop is first relaxed halfway along, in up to 5 of the roomiest ways past the atoms in between. Only hops that may bear on a barrier, and a few more, get a band, by one of those ways. Another way gets one only if its middle lies below that band's top, so a lower way can be missed. A band starts with 5 to 9 images between its ends, and has springs of 1 eV/Å² and the improved tangent. FIRE moves it to 0.3 eV/Å or for 25 steps, and then, with its top image climbing and looser limits for the others, to 0.04 eV/Å or for 80 steps. A band that passes a resting place is split there. A top image that hasn't settled is then moved on its own, by BFGS. A hop is given up if its ends relax to other places, if over 0.12 eV/Å is left on its top image, or if an atom jumps over 2.2 Å between images. In a larger cell BFGS relaxes each form and saddle to 0.01 eV/Å or for 110 steps, with a saddle kept from moving along its unstable mode, or along its band if none is found. It counts as lost there if its fastest atom's distance to one of its 4 nearest neighbours changes by over 0.3 Å. Any band still running 120 minutes into the search is stopped, and so is any relaxation at 180 minutes.", "Fixed settings of the denser bands in PET-MAD: up to 12 hops that still have no saddle, and may decide the easiest path or the barrier that was asked for, get such bands from two starts, and keep the lower. Those have 7 to 35 images between their ends, whatever number the run has set, and springs of 5 eV/Å². FIRE moves them whole for up to 250 steps, and only then do their top images climb, by BFGS. They are given up 220 minutes into the search, and in this potential the search's other two limits on time are 180 minutes longer than usual.", "Fixed settings of DFT's correction of a hop: it takes up to 10 quasi-Newton steps, which start from the potential's force constants and move no atom over 0.2 Å. They end once the next is predicted to change the energy by under 0.02 eV, or 0.06 after the last that is allowed, and that change is added. A saddle whose first forces reach 0.15 eV/Å (rms) is also tested by a step off it, if any step is left. HSE06 takes its own such steps after the semilocal functional's, from that one's geometry and force constants wherever it has settled the cell.", "The remaining notes are on the crystal's structure and ground state.", "The measured crystal that matches it was made under high pressure, and may be only metastable at normal pressure.", "A real form can lie above another if it is made at high pressure or temperature. DFT can also misrank two forms, as r²SCAN puts rutile above anatase, and hcp Co above bcc.", "The gap in r²SCAN is typically 20 to 30% too narrow, by our tests."], "caution": "Some of these results are doubtful; see the notes after them.", "structure": {"cell": {"a": 4.943, "c": 13.749}, "sites": [["Mg", "6c", 0, 0, 0.1415], ["Ge", "6c", 0, 0, 0.3463], ["O", "18f", 0.0175, 0.3759, 0.9227]], "relaxed_in": "r²SCAN", "starting_structure": "a measured one from the Crystallography Open Database"}, "values": {"barrier_eV": 2.31, "path_crosses_the_crystal": "in all three directions", "hops_calculated_in_DFT": [{"between": "form A and form B", "atoms_move_in_step": false, "atoms_move_by_Å": [2.88, 1.95], "saddle_above_the_lowest_form_eV": 2.31}], "neighbours_of_the_ion_that_moves_farthest": {"at_the_limiting_saddle": "2 O at 1.81 Å, 4 more O at 2.23 to 2.59 Å and 3 Ge at 2.66 to 2.82 Å", "nearest_other_atom_there": "Mg at 2.58 Å", "nearest_O_there_had_they_not_moved": "1.31 to 1.65 Å"}, "by_the_learned_potential_alone": {"barrier_without_size_correction_eV": 2.35, "energies_along_the_limiting_hop_without_size_correction_eV": [0.0, 0.56, 0.9, 1.2, 1.93, 2.35, 1.97, 1.03, 0.52], "limiting_hop_bows_by_Å": 0.0}}, "ground_state": {"method": "r²SCAN", "program": "dft", "energy_above_hull_meV_per_atom": 9, "magnetic_order": "none"}, "notes_on_the_results": {"notes": ["As the potential relaxes it in this supercell, without DFT, the interstitial can rest in several forms. Form A is at (0.33, 0.67, 0.17), with 6 O at 2.01 Å and 2 Ge at 2.42 Å. Form B, which is 0.52 eV higher, is at (0.00, 0.00, 0.00), with 6 O at 2.01 Å, 6 Ge at 2.90 Å and 2 Mg at 2.36 Å.", "The barrier isn't corrected for the strain between the defect and its periodic copies, which is often worth 0.1 eV. The potential's correction, from a cell of 320 atoms (14.6 Å), wasn't applied, since not every form and saddle could be followed into that cell.", "For comparison, r²SCAN by the DFT code puts the limiting saddle 2.35 eV above the same form of the interstitial, in the same supercell, where HSE06 has 2.31.", "On the interstitial as r²SCAN had relaxed it, HSE06 found forces of 0.11 eV/Å (rms), and took 1 step, which moved atoms by up to 0.01 Å. On the saddle as r²SCAN had relaxed it, HSE06 found forces of 0.13 eV/Å (rms), and took 2 steps, which moved atoms by up to 0.07 Å.", "Of 7 candidate hops, the potential has a finished band for 5. The search dropped 2 of the 7 beforehand, for lying over about 5 eV halfway or for sliding to another resting place. With no correction for the cell's size, it has the limiting hop's top at 2.35 eV. The lowest hops that this calculation left to the potential are one from form A to form A, in which 2 atoms move together, by 2.87 and 2.87 Å, with its top at 3.44 eV; one from form B to form B, of 4.94 Å along a, at 5.26 eV.", "In the supercell the potential has 2.35 eV for the saddle that limits its own easiest path, and on the same structures, with no atom moved, a second potential, PET-OMat, has 2.37 eV.", "The remaining notes are on the crystal's structure and ground state.", "The crystal lies 9 meV per atom above another structure of this formula, a measured one (COD 9000963) in space group C2/c."]}, "run_times": {"this_property": ["HSE06 single point, 6 runs: from 6 s (10 atoms, 50 k-points) to 37 s (81 atoms, 1 k-point, charged cell) on 16 vCPUs (AMD EPYC), summing to 2.8 min.", "r²SCAN single point, 5 runs: from 3 s (10 atoms, 50 k-points) to 21 s (81 atoms, 1 k-point, charged cell) on 4 vCPUs (AMD EPYC), summing to 70 s.", "The learned potential PET-MAD, relaxations and nudged elastic bands for an interstitial's hops, then single points of the smaller cell in PET-OMat (81 atoms, at least 5 paths, minima and saddles relaxed again with 321 atoms): 1.9 h on 16 vCPUs (AMD EPYC).", "The learned potential PET-MAD, finite-difference Hessian to precondition DFT's steps, 2 runs (81 atoms): 1.9 min each on 4 vCPUs (AMD EPYC).", "Together these used 32 vCPU-hours."]}}